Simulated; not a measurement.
{"material": "amorphous Si₀.₈Al₀.₂O₀.₇₆N₀.₇₆ on GaN", "family": "amorphous insulators on GaN and silicon carbide", "design": {"channel": "GaN", "host": "Si", "guest": "Al", "share": 0.2, "nitrogen": 0.5}, "what": "one periodic stack of amorphous Si₀.₈Al₀.₂O₀.₇₆N₀.₇₆ and GaN(0001), with two interfaces", "formula": "Al11Ga120H18N165O46Si44", "method": "Quenched from the melt with the learned potential PET-MAD, and partly relaxed in r²SCAN with the channel's inner planes held. The barriers use this stack's line-up, HSE06 edges for the channel, and dielectric-dependent PBE0 edges for the vibrating glass. The channel is two mirrored halves, whose backs are capped with hydrogen and face each other across a gap.", "check_against_measurements": {"summary": "Barriers for holes were compared with 18 photoemission values from three groups, mostly of simple oxides on GaN. A change of insulator within one group's values was 0.63 eV off, against 1.03 eV for predicting no change, but among the metal oxides alone it was hardly better than predicting no change. Barriers for electrons failed the same check (1.6 eV off, no better than no change), and oxynitrides, the interface's own dipole and the other properties are unchecked.", "properties": {"barrier for holes": {"bar": "missed, with an error in a change of 0.63 eV, where 0.5 was allowed and predicting no change gives 1.03", "least_change_taken_as_resolved": "0.65 eV"}}, "failed": {"barrier for electrons": "an error in a change of 1.63 eV, against a bar of 0.50 and 1.60 for predicting no change"}}, "known_limit": "Against 12 measured cases on GaN and SiC, ten of this method's conduction edges were within about 0.8 eV, as often high as low. MgO's was about 3 eV too low, and that of an oxide of Al and Ti 1.5 eV too high. So a change in the barrier for electrons between insulators was no better than predicting none.", "caveats": ["By our own rule, a cell is partly crystallised if its cations' strongest Bragg peak is over half a perfect crystal's. Glassy ones have 0.15 to 0.4 of it, and some lie between.", "The hybrid's gaps of these glasses can miss those of real films by about 2 eV either way. Silica's is 9.9 eV against a measured 8.9 (Afanas'ev and Stesmans, 2000), and MgO's barriers on GaN are 2.3 eV for holes and 0.1 for electrons, against a measured 1.2 and 2.8 (Supardan and colleagues, 2019)."], "against_photoemission": "This very pair wasn't compared. In the check's SiO₂ on GaN, the barrier for holes is within 0.1 eV of the median of 2 series of measurements (whose values span 1.2 eV). In the check's Si₃N₄ on GaN, the barrier for holes is 0.53 eV above one group's measured value. Nitrogen moves the valence edge, and this design may miss by another amount.", "quench_ps": 13.8, "partly_crystallised": false, "strongest_bragg_peak_of_the_cations": 0.224, "barriers_ev": {"electrons": 3.164, "holes": -0.2}, "r2scan_gap_at_one_k_point_ev": 0.085, "largest_force_left_ev_angstrom": 0.025, "structure_from_learned_potential": {"lattice_angstrom": [[9.567, 5.524, 0.0], [-9.567, 5.524, 0.0], [0.0, 0.0, 48.678]], "sites_fractional": [["Ga", 0.0055, 0.4974, 0.5781], ["Ga", 0.1579, 0.8294, 0.577], ["Ga", 0.9929, 0.9953, 0.5731], ["Ga", 0.1732, 0.3346, 0.5785], ["Ga", 0.3296, 0.6621, 0.5773], ["Ga", 0.3352, 0.1623, 0.5796], ["Ga", 0.5055, 0.5014, 0.5787], ["Ga", 0.6621, 0.831, 0.5742], ["Ga", 0.4968, 0.9934, 0.5743], ["Ga", 0.6698, 0.3272, 0.5776], ["Ga", 0.8308, 0.6612, 0.5716], ["Ga", 0.8339, 0.1651, 0.5755], ["N", 0.1645, 0.666, 0.5639], ["N", 0.3291, 0.9965, 0.5646], ["N", 0.1692, 0.1645, 0.5651], ["N", 0.3381, 0.4998, 0.5637], ["N", 0.4917, 0.8275, 0.5616], ["N", 0.5019, 0.3287, 0.5647], ["N", 0.6644, 0.6641, 0.5624], ["N", 0.8273, 0.9987, 0.5612], ["N", 0.6648, 0.1617, 0.5632], ["N", 0.8352, 0.4929, 0.5635], ["N", 0.9962, 0.8302, 0.5608], ["N", 0.0051, 0.3306, 0.5632], ["Ga", 0.1665, 0.6665, 0.5236], ["Ga", 0.3321, 0.0, 0.5235], ["Ga", 0.1684, 0.168, 0.5238], ["Ga", 0.3343, 0.5003, 0.5237], ["Ga", 0.498, 0.832, 0.5223], ["Ga", 0.5002, 0.3328, 0.5241], ["Ga", 0.6649, 0.6657, 0.5225], ["Ga", 0.8322, 0.0002, 0.522], ["Ga", 0.6668, 0.1664, 0.5228], ["Ga", 0.834, 0.4977, 0.523], ["Ga", 0.0003, 0.8333, 0.5217], ["Ga", 0.0016, 0.3333, 0.5234], ["N", 0.0, 0.5, 0.5099], ["N", 0.1667, 0.8333, 0.5099], ["N", 0.0, 0.0, 0.5099], ["N", 0.1667, 0.3333, 0.5099], ["N", 0.3333, 0.6667, 0.5099], ["N", 0.3333, 0.1667, 0.5099], ["N", 0.5, 0.5, 0.5099], ["N", 0.6667, 0.8333, 0.5099], ["N", 0.5, 0.0, 0.5099], ["N", 0.6667, 0.3333, 0.5099], ["N", 0.8333, 0.6667, 0.5099], ["N", 0.8333, 0.1667, 0.5099], ["Ga", 0.0, 0.5, 0.4697], ["Ga", 0.1667, 0.8333, 0.4697], ["Ga", 0.0, 0.0, 0.4697], ["Ga", 0.1667, 0.3333, 0.4697], ["Ga", 0.3333, 0.6667, 0.4697], ["Ga", 0.3333, 0.1667, 0.4697], ["Ga", 0.5, 0.5, 0.4697], ["Ga", 0.6667, 0.8333, 0.4697], ["Ga", 0.5, 0.0, 0.4697], ["Ga", 0.6667, 0.3333, 0.4697], ["Ga", 0.8333, 0.6667, 0.4697], ["Ga", 0.8333, 0.1667, 0.4697], ["N", 0.1667, 0.6667, 0.4565], ["N", 0.3333, 1.0, 0.4565], ["N", 0.1667, 0.1667, 0.4565], ["N", 0.3333, 0.5, 0.4565], ["N", 0.5, 0.8333, 0.4565], ["N", 0.5, 0.3333, 0.4565], ["N", 0.6667, 0.6667, 0.4565], ["N", 0.8333, 1.0, 0.4565], ["N", 0.6667, 0.1667, 0.4565], ["N", 0.8333, 0.5, 0.4565], ["N", 0.0, 0.8333, 0.4565], ["N", 1.0, 0.3333, 0.4565], ["Ga", 0.1667, 0.6667, 0.4163], ["Ga", 0.3333, 1.0, 0.4163], ["Ga", 0.1667, 0.1667, 0.4163], ["Ga", 0.3333, 0.5, 0.4163], ["Ga", 0.5, 0.8333, 0.4163], ["Ga", 0.5, 0.3333, 0.4163], ["Ga", 0.6667, 0.6667, 0.4163], ["Ga", 0.8333, 1.0, 0.4163], ["Ga", 0.6667, 0.1667, 0.4163], ["Ga", 0.8333, 0.5, 0.4163], ["Ga", 0.0, 0.8333, 0.4163], ["Ga", 1.0, 0.3333, 0.4163], ["N", 0.0, 0.5, 0.4032], ["N", 0.1667, 0.8333, 0.4032], ["N", 0.0, 0.0, 0.4032], ["N", 0.1667, 0.3333, 0.4032], ["N", 0.3333, 0.6667, 0.4032], ["N", 0.3333, 0.1667, 0.4032], ["N", 0.5, 0.5, 0.4032], ["N", 0.6667, 0.8333, 0.4032], ["N", 0.5, 0.0, 0.4032], ["N", 0.6667, 0.3333, 0.4032], ["N", 0.8333, 0.6667, 0.4032], ["N", 0.8333, 0.1667, 0.4032], ["Ga", 0.0, 0.5, 0.363], ["Ga", 0.1667, 0.8333, 0.363], ["Ga", 0.0, 0.0, 0.363], ["Ga", 0.1667, 0.3333, 0.363], ["Ga", 0.3333, 0.6667, 0.363], ["Ga", 0.3333, 0.1667, 0.363], ["Ga", 0.5, 0.5, 0.363], ["Ga", 0.6667, 0.8333, 0.363], ["Ga", 0.5, 0.0, 0.363], ["Ga", 0.6667, 0.3333, 0.363], ["Ga", 0.8333, 0.6667, 0.363], ["Ga", 0.8333, 0.1667, 0.363], ["N", 0.1667, 0.6667, 0.3498], ["N", 0.3333, 1.0, 0.3498], ["N", 0.1667, 0.1667, 0.3498], ["N", 0.3333, 0.5, 0.3498], ["N", 0.5, 0.8333, 0.3498], ["N", 0.5, 0.3333, 0.3498], ["N", 0.6667, 0.6667, 0.3498], ["N", 0.8333, 1.0, 0.3498], ["N", 0.6667, 0.1667, 0.3498], ["N", 0.8333, 0.5, 0.3498], ["N", 0.0, 0.8333, 0.3498], ["N", 1.0, 0.3333, 0.3498], ["H", 0.3333, 1.0, 0.3289], ["H", 0.1667, 0.1667, 0.3289], ["H", 0.3333, 0.5, 0.3289], ["H", 0.5, 0.8333, 0.3289], ["H", 0.6667, 0.6667, 0.3289], ["H", 0.6667, 0.1667, 0.3289], ["H", 0.8333, 0.5, 0.3289], ["H", 0.0, 0.8333, 0.3289], ["H", 1.0, 0.3333, 0.3289], ["Ga", 0.0054, 0.5078, 0.0032], ["Ga", 0.1864, 0.8583, 0.9949], ["Ga", 0.0133, 0.0021, 0.9962], ["Ga", 0.1705, 0.345, 1.0], ["Ga", 0.3385, 0.6824, 0.9993], ["Ga", 0.3174, 0.1589, 0.0017], ["Ga", 0.5029, 0.5077, 0.0006], ["Ga", 0.6828, 0.848, 0.0054], ["Ga", 0.4917, 0.9978, 0.002], ["Ga", 0.6663, 0.3329, 0.0064], ["Ga", 0.8428, 0.6726, 0.0015], ["Ga", 0.8496, 0.1763, 0.9959], ["N", 0.1712, 0.6775, 0.0124], ["N", 0.3403, 0.0129, 0.0171], ["N", 0.1637, 0.1804, 0.0144], ["N", 0.3408, 0.5124, 0.0128], ["N", 0.5106, 0.8386, 0.0136], ["N", 0.4973, 0.3353, 0.0105], ["N", 0.6721, 0.6721, 0.0122], ["N", 0.8452, 0.0144, 0.0137], ["N", 0.671, 0.1662, 0.0098], ["N", 0.8326, 0.5013, 0.0141], ["N", 0.0074, 0.836, 0.0129], ["N", 0.003, 0.3413, 0.0139], ["Ga", 0.1684, 0.6702, 0.0527], ["Ga", 0.3324, 1.0, 0.055], ["Ga", 0.1648, 0.1678, 0.0535], ["Ga", 0.3329, 0.5012, 0.0531], ["Ga", 0.5001, 0.8329, 0.0541], ["Ga", 0.4969, 0.3322, 0.0537], ["Ga", 0.6676, 0.667, 0.054], ["Ga", 0.8378, 0.0042, 0.0535], ["Ga", 0.6679, 0.1641, 0.0532], ["Ga", 0.8351, 0.5019, 0.0547], ["Ga", 0.0036, 0.8359, 0.0525], ["Ga", 0.0005, 0.3333, 0.0535], ["N", 0.0, 0.5, 0.0665], ["N", 0.1667, 0.8333, 0.0665], ["N", 0.0, 0.0, 0.0665], ["N", 0.1667, 0.3333, 0.0665], ["N", 0.3333, 0.6667, 0.0665], ["N", 0.3333, 0.1667, 0.0665], ["N", 0.5, 0.5, 0.0665], ["N", 0.6667, 0.8333, 0.0665], ["N", 0.5, 0.0, 0.0665], ["N", 0.6667, 0.3333, 0.0665], ["N", 0.8333, 0.6667, 0.0665], ["N", 0.8333, 0.1667, 0.0665], ["Ga", 0.0, 0.5, 0.1067], ["Ga", 0.1667, 0.8333, 0.1067], ["Ga", 0.0, 0.0, 0.1067], ["Ga", 0.1667, 0.3333, 0.1067], ["Ga", 0.3333, 0.6667, 0.1067], ["Ga", 0.3333, 0.1667, 0.1067], ["Ga", 0.5, 0.5, 0.1067], ["Ga", 0.6667, 0.8333, 0.1067], ["Ga", 0.5, 0.0, 0.1067], ["Ga", 0.6667, 0.3333, 0.1067], ["Ga", 0.8333, 0.6667, 0.1067], ["Ga", 0.8333, 0.1667, 0.1067], ["N", 0.1667, 0.6667, 0.1199], ["N", 0.3333, 1.0, 0.1199], ["N", 0.1667, 0.1667, 0.1199], ["N", 0.3333, 0.5, 0.1199], ["N", 0.5, 0.8333, 0.1199], ["N", 0.5, 0.3333, 0.1199], ["N", 0.6667, 0.6667, 0.1199], ["N", 0.8333, 1.0, 0.1199], ["N", 0.6667, 0.1667, 0.1199], ["N", 0.8333, 0.5, 0.1199], ["N", 0.0, 0.8333, 0.1199], ["N", 1.0, 0.3333, 0.1199], ["Ga", 0.1667, 0.6667, 0.1601], ["Ga", 0.3333, 1.0, 0.1601], ["Ga", 0.1667, 0.1667, 0.1601], ["Ga", 0.3333, 0.5, 0.1601], ["Ga", 0.5, 0.8333, 0.1601], ["Ga", 0.5, 0.3333, 0.1601], ["Ga", 0.6667, 0.6667, 0.1601], ["Ga", 0.8333, 1.0, 0.1601], ["Ga", 0.6667, 0.1667, 0.1601], ["Ga", 0.8333, 0.5, 0.1601], ["Ga", 0.0, 0.8333, 0.1601], ["Ga", 1.0, 0.3333, 0.1601], ["N", 0.0, 0.5, 0.1732], ["N", 0.1667, 0.8333, 0.1732], ["N", 0.0, 0.0, 0.1732], ["N", 0.1667, 0.3333, 0.1732], ["N", 0.3333, 0.6667, 0.1732], ["N", 0.3333, 0.1667, 0.1732], ["N", 0.5, 0.5, 0.1732], ["N", 0.6667, 0.8333, 0.1732], ["N", 0.5, 0.0, 0.1732], ["N", 0.6667, 0.3333, 0.1732], ["N", 0.8333, 0.6667, 0.1732], ["N", 0.8333, 0.1667, 0.1732], ["Ga", 0.0, 0.5, 0.2134], ["Ga", 0.1667, 0.8333, 0.2134], ["Ga", 0.0, 0.0, 0.2134], ["Ga", 0.1667, 0.3333, 0.2134], ["Ga", 0.3333, 0.6667, 0.2134], ["Ga", 0.3333, 0.1667, 0.2134], ["Ga", 0.5, 0.5, 0.2134], ["Ga", 0.6667, 0.8333, 0.2134], ["Ga", 0.5, 0.0, 0.2134], ["Ga", 0.6667, 0.3333, 0.2134], ["Ga", 0.8333, 0.6667, 0.2134], ["Ga", 0.8333, 0.1667, 0.2134], ["N", 0.1667, 0.6667, 0.2266], ["N", 0.3333, 1.0, 0.2266], ["N", 0.1667, 0.1667, 0.2266], ["N", 0.3333, 0.5, 0.2266], ["N", 0.5, 0.8333, 0.2266], ["N", 0.5, 0.3333, 0.2266], ["N", 0.6667, 0.6667, 0.2266], ["N", 0.8333, 1.0, 0.2266], ["N", 0.6667, 0.1667, 0.2266], ["N", 0.8333, 0.5, 0.2266], ["N", 0.0, 0.8333, 0.2266], ["N", 1.0, 0.3333, 0.2266], ["H", 0.3333, 1.0, 0.2475], ["H", 0.1667, 0.1667, 0.2475], ["H", 0.3333, 0.5, 0.2475], ["H", 0.5, 0.8333, 0.2475], ["H", 0.6667, 0.6667, 0.2475], ["H", 0.6667, 0.1667, 0.2475], ["H", 0.8333, 0.5, 0.2475], ["H", 0.0, 0.8333, 0.2475], ["H", 1.0, 0.3333, 0.2475], ["Si", 0.9596, 0.6186, 0.9479], ["N", 0.2319, 0.7373, 0.9048], ["O", 0.0629, 0.4301, 0.9172], ["N", 0.8246, 0.5385, 0.7513], ["Si", 0.3216, 0.4339, 0.7646], ["Si", 0.1868, 0.5043, 0.63], ["O", 0.7727, 0.0133, 0.8454], ["N", 0.6961, 0.6319, 0.7978], ["Al", 0.7687, 0.8425, 0.7161], ["O", 0.7779, 0.0124, 0.917], ["Al", 0.1442, 0.8989, 0.7405], ["O", 0.8981, 0.8919, 0.8259], ["Si", 0.8055, 0.7802, 0.9499], ["O", 0.5482, 0.4264, 0.8574], ["O", 0.4131, 0.0475, 0.7755], ["O", 0.3252, 0.6732, 0.8611], ["O", 0.2936, 0.9536, 0.8246], ["O", 0.088, 0.7093, 0.7293], ["O", 0.1044, 0.8371, 0.6127], ["N", 0.2943, 0.9819, 0.9263], ["Si", 0.9549, 0.8164, 0.6219], ["Si", 0.1958, 0.0398, 0.9405], ["Al", 0.741, 0.4937, 0.7888], ["Si", 0.6336, 0.8745, 0.9132], ["Si", 0.4816, 0.8195, 0.6244], ["O", 0.6151, 0.8242, 0.61], ["O", 0.7585, 0.5323, 0.6611], ["N", 0.0983, 0.0869, 0.9214], ["O", 0.7234, 0.3678, 0.8805], ["N", 0.5644, 0.448, 0.7208], ["N", 0.6643, 0.7457, 0.9303], ["O", 0.4767, 0.8554, 0.9229], ["N", 0.1002, 0.245, 0.7094], ["N", 0.6007, 0.7312, 0.8338], ["N", 0.6992, 0.3203, 0.6192], ["Si", 0.0082, 0.9779, 0.6688], ["O", 0.134, 0.9287, 0.8805], ["O", 0.341, 0.6641, 0.9596], ["Si", 0.1913, 0.6287, 0.8427], ["O", 0.1159, 0.7437, 0.9565], ["Si", 0.5086, 0.335, 0.7479], ["O", 0.052, 0.5612, 0.7718], ["N", 0.3234, 0.6685, 0.6179], ["N", 0.1551, 0.8514, 0.7771], ["N", 0.2288, 0.9286, 0.7068], ["O", 0.6319, 0.8586, 0.7017], ["Al", 0.4994, 0.544, 0.8179], ["N", 0.3399, 0.7933, 0.69], ["N", 0.9927, 0.115, 0.6568], ["Si", 0.8809, 0.6679, 0.6761], ["O", 0.3544, 0.3112, 0.7544], ["Si", 0.2431, 0.8995, 0.8964], ["N", 0.4437, 0.5713, 0.783], ["O", 0.1701, 0.0284, 0.6645], ["N", 0.9082, 0.2089, 0.9583], ["O", 0.8716, 0.3496, 0.6631], ["N", 0.6476, 0.6869, 0.7395], ["Si", 0.4332, 0.0182, 0.8428], ["O", 0.6414, 0.5093, 0.9115], ["O", 0.2286, 0.1193, 0.7986], ["Si", 0.535, 0.0857, 0.7515], ["N", 0.8279, 0.7036, 0.7059], ["Si", 0.6096, 0.6863, 0.7727], ["N", 0.566, 0.8347, 0.8811], ["N", 0.1822, 0.3907, 0.9614], ["O", 0.3672, 0.894, 0.9748], ["Si", 0.3677, 0.3544, 0.6278], ["N", 0.8566, 0.0084, 0.7404], ["Si", 0.3318, 0.5197, 0.9489], ["Al", 0.925, 0.0759, 0.938], ["Al", 0.4773, 0.5534, 0.7165], ["O", 0.8408, 0.6241, 0.8668], ["O", 0.1812, 0.338, 0.7823], ["Al", 0.1374, 0.2818, 0.6707], ["O", 0.9571, 0.9686, 0.7001], ["N", 0.9355, 0.9552, 0.6104], ["O", 0.9799, 0.6692, 0.8148], ["Si", 0.1732, 0.7577, 0.6981], ["Si", 0.9325, 0.0433, 0.8403], ["N", 0.6742, 0.0955, 0.7661], ["Si", 0.1433, 0.4052, 0.7204], ["Si", 0.1912, 0.2437, 0.8079], ["N", 0.2231, 0.3695, 0.618], ["N", 0.0407, 0.5591, 0.8588], ["O", 0.1111, 0.0368, 0.7434], ["O", 0.8288, 0.6588, 0.6107], ["Si", 0.7258, 0.5827, 0.7291], ["O", 0.4911, 0.9914, 0.723], ["N", 0.021, 0.4684, 0.6167], ["O", 0.3971, 0.537, 0.9172], ["Si", 0.3233, 0.1397, 0.656], ["Si", 0.393, 0.2843, 0.8505], ["Si", 0.027, 0.3713, 0.9483], ["O", 0.4512, 0.6132, 0.6854], ["N", 0.3718, 0.1894, 0.6215], ["Si", 0.8642, 0.3311, 0.6291], ["Al", 0.5283, 0.1436, 0.6318], ["Si", 0.7457, 0.7908, 0.813], ["O", 0.4798, 0.511, 0.9596], ["N", 0.8859, 0.9342, 0.9638], ["Si", 0.9792, 0.551, 0.7417], ["N", 0.8329, 0.6517, 0.9614], ["O", 0.5275, 0.9509, 0.8353], ["Al", 0.309, 0.8167, 0.9425], ["Al", 0.6935, 0.4971, 0.6285], ["N", 0.1885, 0.0344, 0.9742], ["O", 0.5317, 0.8557, 0.6554], ["N", 0.3003, 0.5022, 0.7342], ["N", 0.346, 0.36, 0.8259], ["Si", 0.1022, 0.6967, 0.792], ["N", 0.0286, 0.6398, 0.6783], ["Si", 0.3968, 0.7908, 0.8877], ["N", 0.6983, 0.8587, 0.785], ["N", 0.0461, 0.1854, 0.8253], ["O", 0.5309, 0.2132, 0.7361], ["Si", 0.7462, 0.0006, 0.7643], ["N", 0.5256, 0.4812, 0.6178], ["N", 0.9264, 0.8142, 0.6561], ["O", 0.4905, 0.9795, 0.6143], ["N", 0.7656, 0.4313, 0.8257], ["O", 0.3787, 0.9351, 0.8749], ["N", 0.8482, 0.1732, 0.6156], ["N", 0.4427, 0.0954, 0.6675], ["O", 0.3165, 0.2943, 0.6615], ["Si", 0.9157, 0.0777, 0.6268], ["Si", 0.6431, 0.3477, 0.8503], ["N", 0.49, 0.1909, 0.8464], ["Si", 0.9038, 0.5693, 0.8414], ["N", 0.0177, 0.4525, 0.7169], ["Si", 0.0099, 0.4739, 0.6795], ["Si", 0.1239, 0.073, 0.8863], ["Si", 0.5546, 0.57, 0.9266], ["Si", 0.7786, 0.5226, 0.8942], ["Si", 0.617, 0.8787, 0.8475], ["Si", 0.0179, 0.0843, 0.7262], ["Si", 0.2727, 0.0028, 0.7933], ["Al", 0.0647, 0.5643, 0.8974], ["O", 0.5778, 0.3691, 0.7783], ["O", 0.2155, 0.6756, 0.8118], ["O", 0.2738, 0.2009, 0.8745], ["N", 0.147, 0.456, 0.6656], ["O", 0.9693, 0.4817, 0.9634], ["N", 0.9216, 0.5787, 0.9146], ["Si", 0.394, 0.9751, 0.6964], ["O", 0.9825, 0.043, 0.8723], ["Si", 0.4874, 0.7741, 0.6847]]}, "structure_after_r2scan": {"lattice_angstrom": [[9.567, 5.524, 0.0], [-9.567, 5.524, 0.0], [0.0, 0.0, 48.678]], "sites_fractional": [["Ga", 0.0026, 0.4954, 0.578], ["Ga", 0.1554, 0.8275, 0.5772], ["Ga", 0.9904, 0.993, 0.5735], ["Ga", 0.1706, 0.3334, 0.5781], ["Ga", 0.3272, 0.6602, 0.5774], ["Ga", 0.3324, 0.1609, 0.5796], ["Ga", 0.5021, 0.4991, 0.5788], ["Ga", 0.6598, 0.8294, 0.5745], ["Ga", 0.4951, 0.9915, 0.5748], ["Ga", 0.6668, 0.325, 0.5778], ["Ga", 0.8288, 0.6598, 0.572], ["Ga", 0.8322, 0.1634, 0.5755], ["N", 0.1622, 0.6645, 0.5638], ["N", 0.3272, 0.9949, 0.5648], ["N", 0.1665, 0.1626, 0.565], ["N", 0.3362, 0.4988, 0.5634], ["N", 0.4898, 0.8263, 0.5617], ["N", 0.4995, 0.327, 0.5646], ["N", 0.6624, 0.6627, 0.5626], ["N", 0.8253, 0.997, 0.5614], ["N", 0.6628, 0.16, 0.5632], ["N", 0.8326, 0.4915, 0.5636], ["N", 0.994, 0.8286, 0.5609], ["N", 0.0027, 0.3291, 0.563], ["Ga", 0.1662, 0.6664, 0.5237], ["Ga", 0.3319, 0.9998, 0.5238], ["Ga", 0.1679, 0.1676, 0.5239], ["Ga", 0.3343, 0.5003, 0.5237], ["Ga", 0.4979, 0.832, 0.5225], ["Ga", 0.4999, 0.3326, 0.5242], ["Ga", 0.6647, 0.6656, 0.5227], ["Ga", 0.8319, 0.0, 0.5222], ["Ga", 0.6664, 0.1662, 0.5231], ["Ga", 0.8337, 0.4976, 0.5232], ["Ga", 1.0, 0.833, 0.5218], ["Ga", 0.0013, 0.3332, 0.5234], ["N", 0.0, 0.5, 0.5099], ["N", 0.1667, 0.8333, 0.5099], ["N", 0.0, 0.0, 0.5099], ["N", 0.1667, 0.3333, 0.5099], ["N", 0.3333, 0.6667, 0.5099], ["N", 0.3333, 0.1667, 0.5099], ["N", 0.5, 0.5, 0.5099], ["N", 0.6667, 0.8333, 0.5099], ["N", 0.5, 0.0, 0.5099], ["N", 0.6667, 0.3333, 0.5099], ["N", 0.8333, 0.6667, 0.5099], ["N", 0.8333, 0.1667, 0.5099], ["Ga", 0.0, 0.5, 0.4697], ["Ga", 0.1667, 0.8333, 0.4697], ["Ga", 0.0, 0.0, 0.4697], ["Ga", 0.1667, 0.3333, 0.4697], ["Ga", 0.3333, 0.6667, 0.4697], ["Ga", 0.3333, 0.1667, 0.4697], ["Ga", 0.5, 0.5, 0.4697], ["Ga", 0.6667, 0.8333, 0.4697], ["Ga", 0.5, 0.0, 0.4697], ["Ga", 0.6667, 0.3333, 0.4697], ["Ga", 0.8333, 0.6667, 0.4697], ["Ga", 0.8333, 0.1667, 0.4697], ["N", 0.1667, 0.6667, 0.4565], ["N", 0.3333, 1.0, 0.4565], ["N", 0.1667, 0.1667, 0.4565], ["N", 0.3333, 0.5, 0.4565], ["N", 0.5, 0.8333, 0.4565], ["N", 0.5, 0.3333, 0.4565], ["N", 0.6667, 0.6667, 0.4565], ["N", 0.8333, 1.0, 0.4565], ["N", 0.6667, 0.1667, 0.4565], ["N", 0.8333, 0.5, 0.4565], ["N", 0.0, 0.8333, 0.4565], ["N", 1.0, 0.3333, 0.4565], ["Ga", 0.1667, 0.6667, 0.4163], ["Ga", 0.3333, 1.0, 0.4163], ["Ga", 0.1667, 0.1667, 0.4163], ["Ga", 0.3333, 0.5, 0.4163], ["Ga", 0.5, 0.8333, 0.4163], ["Ga", 0.5, 0.3333, 0.4163], ["Ga", 0.6667, 0.6667, 0.4163], ["Ga", 0.8333, 1.0, 0.4163], ["Ga", 0.6667, 0.1667, 0.4163], ["Ga", 0.8333, 0.5, 0.4163], ["Ga", 0.0, 0.8333, 0.4163], ["Ga", 1.0, 0.3333, 0.4163], ["N", 0.0, 0.5, 0.4032], ["N", 0.1667, 0.8333, 0.4032], ["N", 0.0, 0.0, 0.4032], ["N", 0.1667, 0.3333, 0.4032], ["N", 0.3333, 0.6667, 0.4032], ["N", 0.3333, 0.1667, 0.4032], ["N", 0.5, 0.5, 0.4032], ["N", 0.6667, 0.8333, 0.4032], ["N", 0.5, 0.0, 0.4032], ["N", 0.6667, 0.3333, 0.4032], ["N", 0.8333, 0.6667, 0.4032], ["N", 0.8333, 0.1667, 0.4032], ["Ga", 0.0, 0.5, 0.363], ["Ga", 0.1667, 0.8333, 0.363], ["Ga", 0.0, 0.0, 0.363], ["Ga", 0.1667, 0.3333, 0.363], ["Ga", 0.3333, 0.6667, 0.363], ["Ga", 0.3333, 0.1667, 0.363], ["Ga", 0.5, 0.5, 0.363], ["Ga", 0.6667, 0.8333, 0.363], ["Ga", 0.5, 0.0, 0.363], ["Ga", 0.6667, 0.3333, 0.363], ["Ga", 0.8333, 0.6667, 0.363], ["Ga", 0.8333, 0.1667, 0.363], ["N", 0.1667, 0.6667, 0.3498], ["N", 0.3333, 1.0, 0.3498], ["N", 0.1667, 0.1667, 0.3498], ["N", 0.3333, 0.5, 0.3498], ["N", 0.5, 0.8333, 0.3498], ["N", 0.5, 0.3333, 0.3498], ["N", 0.6667, 0.6667, 0.3498], ["N", 0.8333, 1.0, 0.3498], ["N", 0.6667, 0.1667, 0.3498], ["N", 0.8333, 0.5, 0.3498], ["N", 0.0, 0.8333, 0.3498], ["N", 1.0, 0.3333, 0.3498], ["H", 0.3333, 1.0, 0.3289], ["H", 0.1667, 0.1667, 0.3289], ["H", 0.3333, 0.5, 0.3289], ["H", 0.5, 0.8333, 0.3289], ["H", 0.6667, 0.6667, 0.3289], ["H", 0.6667, 0.1667, 0.3289], ["H", 0.8333, 0.5, 0.3289], ["H", 0.0, 0.8333, 0.3289], ["H", 1.0, 0.3333, 0.3289], ["Ga", 0.0047, 0.5045, 0.0028], ["Ga", 0.1836, 0.8536, 0.9945], ["Ga", 0.0092, 0.9968, 0.9962], ["Ga", 0.1692, 0.3414, 0.0001], ["Ga", 0.3382, 0.6796, 0.9989], ["Ga", 0.3145, 0.1541, 0.0013], ["Ga", 0.5014, 0.5047, 0.0003], ["Ga", 0.6877, 0.8479, 0.0026], ["Ga", 0.4895, 0.9934, 0.0013], ["Ga", 0.6657, 0.3309, 0.0051], ["Ga", 0.8408, 0.6684, 0.0012], ["Ga", 0.8485, 0.1728, 0.9962], ["N", 0.1706, 0.6742, 0.0123], ["N", 0.339, 0.0093, 0.0168], ["N", 0.1628, 0.1767, 0.0143], ["N", 0.3396, 0.5097, 0.0128], ["N", 0.5126, 0.8363, 0.0127], ["N", 0.4959, 0.3323, 0.0104], ["N", 0.6711, 0.6695, 0.012], ["N", 0.846, 0.0132, 0.0141], ["N", 0.6693, 0.1635, 0.0098], ["N", 0.8325, 0.4984, 0.014], ["N", 0.0051, 0.8321, 0.0129], ["N", 0.0022, 0.3389, 0.0139], ["Ga", 0.1682, 0.6698, 0.0525], ["Ga", 0.3324, 0.9998, 0.0547], ["Ga", 0.1645, 0.1674, 0.0534], ["Ga", 0.3328, 0.501, 0.053], ["Ga", 0.5011, 0.8328, 0.0533], ["Ga", 0.4969, 0.3319, 0.0534], ["Ga", 0.6674, 0.6673, 0.0535], ["Ga", 0.837, 0.0033, 0.0534], ["Ga", 0.6675, 0.1638, 0.0528], ["Ga", 0.8348, 0.5014, 0.0545], ["Ga", 0.003, 0.8353, 0.0524], ["Ga", 0.0003, 0.333, 0.0534], ["N", 0.0, 0.5, 0.0665], ["N", 0.1667, 0.8333, 0.0665], ["N", 0.0, 0.0, 0.0665], ["N", 0.1667, 0.3333, 0.0665], ["N", 0.3333, 0.6667, 0.0665], ["N", 0.3333, 0.1667, 0.0665], ["N", 0.5, 0.5, 0.0665], ["N", 0.6667, 0.8333, 0.0665], ["N", 0.5, 0.0, 0.0665], ["N", 0.6667, 0.3333, 0.0665], ["N", 0.8333, 0.6667, 0.0665], ["N", 0.8333, 0.1667, 0.0665], ["Ga", 0.0, 0.5, 0.1067], ["Ga", 0.1667, 0.8333, 0.1067], ["Ga", 0.0, 0.0, 0.1067], ["Ga", 0.1667, 0.3333, 0.1067], ["Ga", 0.3333, 0.6667, 0.1067], ["Ga", 0.3333, 0.1667, 0.1067], ["Ga", 0.5, 0.5, 0.1067], ["Ga", 0.6667, 0.8333, 0.1067], ["Ga", 0.5, 0.0, 0.1067], ["Ga", 0.6667, 0.3333, 0.1067], ["Ga", 0.8333, 0.6667, 0.1067], ["Ga", 0.8333, 0.1667, 0.1067], ["N", 0.1667, 0.6667, 0.1199], ["N", 0.3333, 1.0, 0.1199], ["N", 0.1667, 0.1667, 0.1199], ["N", 0.3333, 0.5, 0.1199], ["N", 0.5, 0.8333, 0.1199], ["N", 0.5, 0.3333, 0.1199], ["N", 0.6667, 0.6667, 0.1199], ["N", 0.8333, 1.0, 0.1199], ["N", 0.6667, 0.1667, 0.1199], ["N", 0.8333, 0.5, 0.1199], ["N", 0.0, 0.8333, 0.1199], ["N", 1.0, 0.3333, 0.1199], ["Ga", 0.1667, 0.6667, 0.1601], ["Ga", 0.3333, 1.0, 0.1601], ["Ga", 0.1667, 0.1667, 0.1601], ["Ga", 0.3333, 0.5, 0.1601], ["Ga", 0.5, 0.8333, 0.1601], ["Ga", 0.5, 0.3333, 0.1601], ["Ga", 0.6667, 0.6667, 0.1601], ["Ga", 0.8333, 1.0, 0.1601], ["Ga", 0.6667, 0.1667, 0.1601], ["Ga", 0.8333, 0.5, 0.1601], ["Ga", 0.0, 0.8333, 0.1601], ["Ga", 1.0, 0.3333, 0.1601], ["N", 0.0, 0.5, 0.1732], ["N", 0.1667, 0.8333, 0.1732], ["N", 0.0, 0.0, 0.1732], ["N", 0.1667, 0.3333, 0.1732], ["N", 0.3333, 0.6667, 0.1732], ["N", 0.3333, 0.1667, 0.1732], ["N", 0.5, 0.5, 0.1732], ["N", 0.6667, 0.8333, 0.1732], ["N", 0.5, 0.0, 0.1732], ["N", 0.6667, 0.3333, 0.1732], ["N", 0.8333, 0.6667, 0.1732], ["N", 0.8333, 0.1667, 0.1732], ["Ga", 0.0, 0.5, 0.2134], ["Ga", 0.1667, 0.8333, 0.2134], ["Ga", 0.0, 0.0, 0.2134], ["Ga", 0.1667, 0.3333, 0.2134], ["Ga", 0.3333, 0.6667, 0.2134], ["Ga", 0.3333, 0.1667, 0.2134], ["Ga", 0.5, 0.5, 0.2134], ["Ga", 0.6667, 0.8333, 0.2134], ["Ga", 0.5, 0.0, 0.2134], ["Ga", 0.6667, 0.3333, 0.2134], ["Ga", 0.8333, 0.6667, 0.2134], ["Ga", 0.8333, 0.1667, 0.2134], ["N", 0.1667, 0.6667, 0.2266], ["N", 0.3333, 1.0, 0.2266], ["N", 0.1667, 0.1667, 0.2266], ["N", 0.3333, 0.5, 0.2266], ["N", 0.5, 0.8333, 0.2266], ["N", 0.5, 0.3333, 0.2266], ["N", 0.6667, 0.6667, 0.2266], ["N", 0.8333, 1.0, 0.2266], ["N", 0.6667, 0.1667, 0.2266], ["N", 0.8333, 0.5, 0.2266], ["N", 0.0, 0.8333, 0.2266], ["N", 1.0, 0.3333, 0.2266], ["H", 0.3333, 1.0, 0.2475], ["H", 0.1667, 0.1667, 0.2475], ["H", 0.3333, 0.5, 0.2475], ["H", 0.5, 0.8333, 0.2475], ["H", 0.6667, 0.6667, 0.2475], ["H", 0.6667, 0.1667, 0.2475], ["H", 0.8333, 0.5, 0.2475], ["H", 0.0, 0.8333, 0.2475], ["H", 1.0, 0.3333, 0.2475], ["Si", 0.9518, 0.6073, 0.9475], ["N", 0.2216, 0.7252, 0.905], ["O", 0.057, 0.418, 0.9172], ["N", 0.8152, 0.5296, 0.7516], ["Si", 0.3127, 0.4165, 0.7652], ["Si", 0.1796, 0.4982, 0.6301], ["O", 0.7593, 0.9943, 0.8455], ["N", 0.687, 0.6164, 0.7984], ["Al", 0.7587, 0.8344, 0.7171], ["O", 0.7649, 0.0005, 0.9176], ["Al", 0.1338, 0.8872, 0.7405], ["O", 0.8878, 0.8733, 0.8273], ["Si", 0.7936, 0.7668, 0.9498], ["O", 0.5359, 0.4089, 0.8576], ["O", 0.3929, 0.0409, 0.7728], ["O", 0.3125, 0.6573, 0.8615], ["O", 0.2856, 0.9398, 0.8235], ["O", 0.0785, 0.6998, 0.7293], ["O", 0.0982, 0.8317, 0.6126], ["N", 0.2853, 0.9716, 0.9258], ["Si", 0.95, 0.8124, 0.6226], ["Si", 0.1863, 0.0269, 0.9403], ["Al", 0.7296, 0.4785, 0.7893], ["Si", 0.6209, 0.8628, 0.9131], ["Si", 0.4761, 0.8143, 0.625], ["O", 0.6103, 0.8218, 0.6101], ["O", 0.7514, 0.5268, 0.6614], ["N", 0.0817, 0.0662, 0.9218], ["O", 0.7116, 0.3509, 0.8808], ["N", 0.555, 0.4397, 0.7214], ["N", 0.6552, 0.7332, 0.9294], ["O", 0.4668, 0.845, 0.9233], ["N", 0.088, 0.2356, 0.7104], ["N", 0.5893, 0.7115, 0.8349], ["N", 0.6932, 0.3162, 0.619], ["Si", 0.9988, 0.9714, 0.6697], ["O", 0.1175, 0.9095, 0.8809], ["O", 0.3347, 0.6547, 0.9596], ["Si", 0.1802, 0.6117, 0.8426], ["O", 0.1076, 0.7337, 0.9563], ["Si", 0.5019, 0.3242, 0.7481], ["O", 0.0439, 0.5493, 0.7716], ["N", 0.3178, 0.6643, 0.6175], ["N", 0.1411, 0.8367, 0.7771], ["N", 0.2163, 0.9186, 0.7063], ["O", 0.6236, 0.8519, 0.7021], ["Al", 0.4884, 0.5254, 0.8185], ["N", 0.3306, 0.7853, 0.6896], ["N", 0.9853, 0.1097, 0.6573], ["Si", 0.8734, 0.6608, 0.6768], ["O", 0.3442, 0.2939, 0.754], ["Si", 0.232, 0.8858, 0.8961], ["N", 0.4346, 0.5531, 0.7835], ["O", 0.1612, 0.0246, 0.6647], ["N", 0.9035, 0.1986, 0.9586], ["O", 0.8647, 0.3426, 0.6629], ["N", 0.6381, 0.6788, 0.7402], ["Si", 0.4233, 0.0027, 0.842], ["O", 0.6314, 0.4939, 0.912], ["O", 0.2129, 0.103, 0.7992], ["Si", 0.524, 0.0753, 0.7514], ["N", 0.8192, 0.6961, 0.7064], ["Si", 0.6002, 0.6708, 0.7737], ["N", 0.5535, 0.8226, 0.8813], ["N", 0.1764, 0.3806, 0.9614], ["O", 0.3613, 0.888, 0.9743], ["Si", 0.3597, 0.3496, 0.6278], ["N", 0.8453, 0.9998, 0.7417], ["Si", 0.3249, 0.5103, 0.9489], ["Al", 0.912, 0.0611, 0.9382], ["Al", 0.4682, 0.5457, 0.7178], ["O", 0.8294, 0.6076, 0.8667], ["O", 0.1707, 0.3212, 0.7824], ["Al", 0.1284, 0.2747, 0.6722], ["O", 0.9433, 0.9615, 0.7005], ["N", 0.9309, 0.9515, 0.6106], ["O", 0.9697, 0.6527, 0.815], ["Si", 0.1637, 0.7483, 0.6982], ["Si", 0.9196, 0.0263, 0.8405], ["N", 0.6504, 0.0674, 0.7676], ["Si", 0.1324, 0.3945, 0.7225], ["Si", 0.1763, 0.2271, 0.8085], ["N", 0.2182, 0.3666, 0.6171], ["N", 0.0298, 0.543, 0.8588], ["O", 0.0996, 0.024, 0.7433], ["O", 0.8234, 0.6551, 0.6109], ["Si", 0.7169, 0.5747, 0.7296], ["O", 0.4791, 0.9854, 0.7225], ["N", 0.0152, 0.4637, 0.6163], ["O", 0.3876, 0.5245, 0.9171], ["Si", 0.3141, 0.1338, 0.6559], ["Si", 0.3802, 0.2668, 0.8508], ["Si", 0.0211, 0.3608, 0.9483], ["O", 0.4427, 0.6051, 0.6865], ["N", 0.3636, 0.1846, 0.6213], ["Si", 0.8587, 0.327, 0.6292], ["Al", 0.5222, 0.1392, 0.6325], ["Si", 0.7358, 0.7726, 0.8142], ["O", 0.4734, 0.5019, 0.9595], ["N", 0.865, 0.9186, 0.9652], ["Si", 0.9694, 0.5422, 0.742], ["N", 0.8272, 0.643, 0.9614], ["O", 0.5135, 0.9304, 0.8351], ["Al", 0.3016, 0.8083, 0.9421], ["Al", 0.6869, 0.4932, 0.629], ["N", 0.1823, 0.0269, 0.9741], ["O", 0.5251, 0.8466, 0.6559], ["N", 0.2907, 0.4901, 0.7353], ["N", 0.3311, 0.3422, 0.8267], ["Si", 0.0919, 0.683, 0.7921], ["N", 0.0196, 0.6304, 0.6782], ["Si", 0.3845, 0.7772, 0.8874], ["N", 0.6908, 0.8427, 0.7863], ["N", 0.0278, 0.1667, 0.8246], ["O", 0.5447, 0.2151, 0.7366], ["Si", 0.7332, 0.9831, 0.766], ["N", 0.5191, 0.4758, 0.6176], ["N", 0.9196, 0.8081, 0.6566], ["O", 0.487, 0.9764, 0.6145], ["N", 0.7544, 0.4141, 0.8259], ["O", 0.3649, 0.9196, 0.8742], ["N", 0.8441, 0.1698, 0.6154], ["N", 0.4327, 0.0887, 0.6672], ["O", 0.308, 0.2891, 0.6612], ["Si", 0.9103, 0.0736, 0.6272], ["Si", 0.6316, 0.3314, 0.8505], ["N", 0.4788, 0.1746, 0.8463], ["Si", 0.8925, 0.5518, 0.8414], ["N", 0.0094, 0.444, 0.7171], ["Si", 0.0023, 0.4653, 0.6799], ["Si", 0.1099, 0.0557, 0.8864], ["Si", 0.5455, 0.5577, 0.9261], ["Si", 0.768, 0.5065, 0.894], ["Si", 0.6043, 0.8597, 0.8475], ["Si", 0.0055, 0.0736, 0.7274], ["Si", 0.2583, 0.989, 0.7928], ["Al", 0.055, 0.55, 0.8973], ["O", 0.5657, 0.3563, 0.779], ["O", 0.206, 0.6619, 0.8119], ["O", 0.2616, 0.1814, 0.8751], ["N", 0.1379, 0.447, 0.6652], ["O", 0.9643, 0.472, 0.9635], ["N", 0.911, 0.5631, 0.9146], ["Si", 0.3818, 0.9664, 0.6961], ["O", 0.9697, 0.0292, 0.8728], ["Si", 0.4783, 0.766, 0.6854]]}, "definitions": "The barrier for holes is the channel's valence edge less the insulator's, and that for electrons is the insulator's conduction edge less the channel's. By our own rule, the glass's valence edge passes over one filled level for every 20 anions, which in oxides usually puts it 0.2 to 0.7 eV under the highest, and with nitrogen can put it further. Its conduction edge passes over up to as many empty levels that are spread over fewer than ten atoms.", "run_times": ["r²SCAN and HSE06 on the channel's crystal (4 atoms): 11 s on 16 vCPUs (Intel Xeon).", "melt, quench and vibrations of the glass with PET-MAD, 6 runs (126 atoms): 1,090 to 1,171 s each on 4 vCPUs (Intel Xeon).", "r²SCAN relaxation of the glass in the DFT code, 5 runs (126 atoms): 115 to 308 s each on 16 vCPUs (AMD EPYC, Intel Xeon).", "levels of the glass in the DFT code, once with HSE06 and twice with dielectric-dependent PBE0, 5 runs (126 atoms): 149 to 231 s each on 16 vCPUs (AMD EPYC).", "r²SCAN relaxation of the glass in the DFT code, with no result: 765 s on 16 vCPUs (Intel Xeon).", "melt and quench of the insulator on the channel with PET-MAD, 10 runs (314 atoms): 1,015 to 2,697 s each on 16 vCPUs (AMD EPYC, Intel Xeon).", "r²SCAN relaxation of the stack in the DFT code, 10 runs (404 atoms): 300 to 1,037 s each on 16 vCPUs (AMD EPYC, Intel Xeon)."]}